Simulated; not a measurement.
{"formula": "HgInAlTe2Se2", "space_group": "P1", "property": "electric field gradients and quadrupole couplings", "method": {"name": "r²SCAN+rVV10", "program": "dft", "known_error": "These runs use's own PAW data, which differ from the ground state's."}, "notes": ["The gradients are for atoms at rest. Vzz is the tensor's principal value of largest size. A coupling is the size of eQVzz/h, for the isotope's tabulated quadrupole moment Q (Stone, IAEA, INDC(NDS)-0833, 2021). A site's number counts its element's sites in the structure's order.", "Spin–orbit coupling is left out, which can move the gradients at and beside Hg, In and Te. In our tests it moved some heavy elements' by next to nothing, and Bi's in Bi₂Se₃ by over half.", "We haven't compared a gradient at Hg with measurement, so the known error doesn't cover it.", "The remaining notes are on the crystal's structure and ground state.", "The gap in r²SCAN+rVV10 is typically 20 to 30% too narrow, by our tests.", "With spin–orbit coupling a gap in r²SCAN+rVV10 is usually too narrow, so it needn't be nearer the real one than the gap without."], "values": {"sites": {"Hg": {"Vzz_1e21_V_per_m2": 7.05, "asymmetry": 0.4, "Vzz_axis": "at 47° to its shortest bond (to Se)", "isotope": "201Hg", "quadrupole_coupling_size_MHz": 66.0, "highest_NQR_line_MHz": 33.9}, "In": {"Vzz_1e21_V_per_m2": 1.29, "asymmetry": 0.59, "isotope": "115In", "quadrupole_coupling_size_MHz": 24.1, "highest_NQR_line_MHz": 3.9}, "Al": {"Vzz_1e21_V_per_m2": -0.73, "asymmetry": 0.41, "isotope": "27Al", "quadrupole_coupling_size_MHz": 2.61, "highest_NQR_line_MHz": 0.758}, "Te1": {"Vzz_1e21_V_per_m2": -22.5, "asymmetry": 0.34}, "Te2": {"Vzz_1e21_V_per_m2": -22.2, "asymmetry": 0.34}, "Se1": {"Vzz_1e21_V_per_m2": -15.9, "asymmetry": 0.51}, "Se2": {"Vzz_1e21_V_per_m2": -15.0, "asymmetry": 0.62}}}, "structure": {"cell": {"a": 5.911, "b": 6.021, "c": 7.205, "alpha": 113.62, "beta": 113.62, "gamma": 90.2}, "sites": [["Hg", "1a", 0, 0, 0], ["In", "1a", 0.2659, 0.7479, 0.4959], ["Al", "1a", 0.4945, 0.5206, 0.9917], ["Te", "1a", 0.0979, 0.1599, 0.7194], ["Te", "1a", 0.834, 0.3778, 0.2676], ["Se", "1a", 0.4127, 0.8757, 0.248], ["Se", "1a", 0.6249, 0.5919, 0.742]], "relaxed_in": "r²SCAN+rVV10", "starting_structure": "a calculated one from the Open Quantum Materials Database"}, "ground_state": {"method": "r²SCAN+rVV10", "program": "dft", "energy_above_hull_meV_per_atom": 48, "magnetic_order": "none"}, "run_times": {"this_property": ["r²SCAN+rVV10 single point with electric field gradients (7 atoms, 180 k-points): 30 s on 4 vCPUs (Intel Xeon)."]}}